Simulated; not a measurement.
{"series": "Monolayers with P on the site of a cation", "what_changes": "the host", "about": "These values are gathered from the members' own records, and the series may have further members that aren't given here. A pair of members is compared in the methods that have both. The methods disagree on it if two put it in opposite orders, each by more than any stated margin, and it's otherwise too close to tell if one is within that margin. Signs are counted likewise. A percentage is null where the mean size is within the margin. Agreement between methods doesn't show that they're right.", "quantities": [{"quantity": "the neutral defect's formation energy, with every element from its own phase, in eV", "methods_and_checks": ["Plane-wave DFT, of single defects or pairs in free-standing monolayers, in cells of 72 to 252 sites at Γ, with no spin–orbit coupling. Each charge's lowest shape and spin was searched for, and charged cells are corrected to a lone defect. HSE06, r²SCAN+rVV10 and rev-vdW-DF2 are relaxed on their own lattices. The screened hybrid, whose exact exchange follows the sheet's screening, is a single point on HSE06's structure. X_Y is X on a site of Y, v a vacancy, ad an adatom and i an interstitial. The levels missed their lab check, by about 15% of the gap against 12 that were measured on substrates, and ordered those no better than chance. HSE06's type of doping was right in 24 of 26 cases. No formation energy was checked against a measurement."], "members": [{"member": "P_Mo in MoS₂", "HSE06": 5.62, "r²SCAN+rVV10": 5.34, "rev-vdW-DF2": 5.17}, {"member": "P_W in WS₂", "HSE06": 5.68, "r²SCAN+rVV10": 5.33, "rev-vdW-DF2": 5.12}, {"member": "P_W in WSe₂", "HSE06": 4.65, "r²SCAN+rVV10": 4.27, "rev-vdW-DF2": 4.03}, {"member": "P_Mo in MoSe₂", "HSE06": 4.89, "r²SCAN+rVV10": 4.58, "rev-vdW-DF2": 4.33}, {"member": "P_Mo in MoTe₂", "HSE06": 3.41, "r²SCAN+rVV10": 3.15, "rev-vdW-DF2": 2.94}, {"member": "P_B in h-BN", "note": "The defect bends or strains the whole cell, so its energies depend on the cell's size, and a substrate would change them.", "HSE06": 2.99, "r²SCAN+rVV10": 3.01, "rev-vdW-DF2": 2.95}, {"member": "P_In in InSe", "HSE06": 2.42, "r²SCAN+rVV10": 2.46, "rev-vdW-DF2": 2.12}, {"member": "P_Hf in HfS₂", "HSE06": 6.18, "r²SCAN+rVV10": 6.08, "rev-vdW-DF2": 5.45}, {"member": "P_Pt in PtSe₂", "note": "Its reservoir is a metal that HSE06 suits poorly. The defect overlaps its images, so this value depends on the cell's size. In r²SCAN+rVV10 it moves by +0.15 eV from Γ to the zone's boundary.", "HSE06": 1.73, "r²SCAN+rVV10": 1.24, "rev-vdW-DF2": 1.07}, {"member": "P_Sn in SnS₂", "HSE06": 2.27, "r²SCAN+rVV10": 2.23, "rev-vdW-DF2": 1.84}, {"member": "P_Sn in SnSe₂", "HSE06": 2.07, "r²SCAN+rVV10": 2.0, "rev-vdW-DF2": 1.64}, {"member": "P_Ga in GaSe", "HSE06": 2.44, "r²SCAN+rVV10": 2.45, "rev-vdW-DF2": 2.19}, {"member": "P_Ga in GaS", "HSE06": 2.65, "r²SCAN+rVV10": 2.68, "rev-vdW-DF2": 2.43}, {"member": "P_Sn in SnS", "HSE06": 1.71, "r²SCAN+rVV10": 1.78, "rev-vdW-DF2": 1.78}, {"member": "P_Sn in SnSe", "HSE06": 1.82, "r²SCAN+rVV10": 1.84, "rev-vdW-DF2": 1.83}, {"member": "P_Ge in GeS", "note": "At the charge 0, r²SCAN+rVV10 has another shape or spin than HSE06, and rev-vdW-DF2 starts from that.", "HSE06": 1.5, "r²SCAN+rVV10": 1.47, "rev-vdW-DF2": 1.54}], "agreement": {"margin": 0.1, "all methods": {"on_each_member's_sign": {"agree": 16, "disagree": 0}, "on_each_pair's_order": {"agree": 108, "disagree": 3, "too_close_to_tell": 9}}, "r²SCAN+rVV10 against HSE06": {"on_each_member's_sign": {"agree": 16, "disagree": 0}, "on_each_pair's_order": {"agree": 114, "disagree": 1, "too_close_to_tell": 5}, "mean_difference": -0.133, "mean_absolute_difference_as_percent_of_the_mean_size": 4.8, "mean_absolute_difference_in_changes_between_members_as_percent_of_their_mean_size": 11.3}, "rev-vdW-DF2 against HSE06": {"on_each_member's_sign": {"agree": 16, "disagree": 0}, "on_each_pair's_order": {"agree": 108, "disagree": 3, "too_close_to_tell": 9}, "mean_difference": -0.35, "mean_absolute_difference_as_percent_of_the_mean_size": 11.2, "mean_absolute_difference_in_changes_between_members_as_percent_of_their_mean_size": 16.8}}}, {"quantity": "the (+1/0) level, in eV above the middle of each method's own gap", "methods_and_checks": ["Plane-wave DFT, of single defects or pairs in free-standing monolayers, in cells of 72 to 252 sites at Γ, with no spin–orbit coupling. Each charge's lowest shape and spin was searched for, and charged cells are corrected to a lone defect. HSE06, r²SCAN+rVV10 and rev-vdW-DF2 are relaxed on their own lattices. The screened hybrid, whose exact exchange follows the sheet's screening, is a single point on HSE06's structure. X_Y is X on a site of Y, v a vacancy, ad an adatom and i an interstitial. The levels missed their lab check, by about 15% of the gap against 12 that were measured on substrates, and ordered those no better than chance. HSE06's type of doping was right in 24 of 26 cases. No formation energy was checked against a measurement."], "members": [{"member": "P_Mo in MoS₂", "note": "HSE06's gap is 2.22 eV.", "HSE06": -0.81, "screened hybrid": -0.76, "r²SCAN+rVV10": -0.79, "rev-vdW-DF2": -0.84}, {"member": "P_W in WS₂", "note": "HSE06's gap is 2.36 eV.", "HSE06": -0.96, "screened hybrid": -0.93, "r²SCAN+rVV10": -0.93, "rev-vdW-DF2": -0.99}, {"member": "P_W in WSe₂", "note": "HSE06's gap is 2.08 eV. At the charge +1, r²SCAN+rVV10 has another shape or spin than HSE06, and rev-vdW-DF2 starts from that.", "HSE06": -0.87, "screened hybrid": -0.85, "r²SCAN+rVV10": -0.84, "rev-vdW-DF2": -0.81}, {"member": "P_Mo in MoSe₂", "note": "HSE06's gap is 1.98 eV.", "HSE06": -0.72, "screened hybrid": -0.69, "r²SCAN+rVV10": -0.69, "rev-vdW-DF2": -0.76}, {"member": "P_Mo in MoTe₂", "note": "HSE06's gap is 1.57 eV.", "HSE06": -0.59, "screened hybrid": -0.53, "r²SCAN+rVV10": -0.53, "rev-vdW-DF2": -0.57}, {"member": "P_B in h-BN", "note": "HSE06's gap is 5.67 eV.", "HSE06": -2.31, "screened hybrid": -2.03, "r²SCAN+rVV10": -2.51, "rev-vdW-DF2": -2.44}, {"member": "P_In in InSe", "note": "HSE06's gap is 2.27 eV.", "HSE06": -0.55, "screened hybrid": -0.58, "r²SCAN+rVV10": -0.61, "rev-vdW-DF2": -0.4}, {"member": "P_Hf in HfS₂", "note": "HSE06's gap is 2.18 eV. In HSE06 the charge 0 is never the lowest (negative U).", "HSE06": 0.03, "screened hybrid": -0.02, "r²SCAN+rVV10": -0.2, "rev-vdW-DF2": -0.31}, {"member": "P_Pt in PtSe₂", "note": "HSE06's gap is 1.98 eV.", "HSE06": 0.07, "screened hybrid": 0.06, "r²SCAN+rVV10": 0.01, "rev-vdW-DF2": -0.05}, {"member": "P_Sn in SnS₂", "note": "HSE06's gap is 2.52 eV. At the charge +1, r²SCAN+rVV10 has another shape or spin than HSE06, and rev-vdW-DF2 starts from that.", "HSE06": 0.25, "screened hybrid": 0.15, "r²SCAN+rVV10": 0.02, "rev-vdW-DF2": -0.02}, {"member": "P_Sn in SnSe₂", "note": "HSE06's gap is 1.52 eV. At the charge +1, r²SCAN+rVV10 has another shape or spin than HSE06, and rev-vdW-DF2 starts from that.", "HSE06": 0.0, "screened hybrid": -0.14, "r²SCAN+rVV10": -0.28, "rev-vdW-DF2": -0.3}, {"member": "P_Ga in GaSe", "note": "HSE06's gap is 2.85 eV.", "HSE06": -0.9, "screened hybrid": -0.91, "r²SCAN+rVV10": -0.95, "rev-vdW-DF2": -0.73}, {"member": "P_Ga in GaS", "note": "HSE06's gap is 3.24 eV.", "HSE06": -0.89, "screened hybrid": -0.89, "r²SCAN+rVV10": -0.89, "rev-vdW-DF2": -0.86}, {"member": "P_Sn in SnS", "note": "HSE06's gap is 2.23 eV. In HSE06 the charge 0 is never the lowest (negative U).", "HSE06": 0.42, "screened hybrid": 0.32, "r²SCAN+rVV10": 0.25, "rev-vdW-DF2": 0.32}, {"member": "P_Sn in SnSe", "note": "HSE06's gap is 1.60 eV. In HSE06 the charge 0 is never the lowest (negative U).", "HSE06": 0.2, "screened hybrid": 0.12, "r²SCAN+rVV10": 0.11, "rev-vdW-DF2": 0.16}, {"member": "P_Ge in GeS", "note": "HSE06's gap is 2.46 eV. At the charge 0, r²SCAN+rVV10 has another shape or spin than HSE06, and rev-vdW-DF2 starts from that. In HSE06 the charge 0 is never the lowest (negative U).", "HSE06": 0.26, "screened hybrid": 0.15, "r²SCAN+rVV10": 0.12, "rev-vdW-DF2": 0.25}], "agreement": {"margin": 0.1, "all methods": {"on_each_member's_sign": {"agree": 12, "disagree": 0, "too_close_to_tell": 4}, "on_each_pair's_order": {"agree": 93, "disagree": 1, "too_close_to_tell": 26}}, "screened hybrid against HSE06": {"on_each_member's_sign": {"agree": 13, "disagree": 0, "too_close_to_tell": 3}, "on_each_pair's_order": {"agree": 100, "disagree": 0, "too_close_to_tell": 20}, "mean_difference": -0.01, "mean_absolute_difference_as_percent_of_the_mean_size": 11.2, "mean_absolute_difference_in_changes_between_members_as_percent_of_their_mean_size": 13.6}, "r²SCAN+rVV10 against HSE06": {"on_each_member's_sign": {"agree": 12, "disagree": 0, "too_close_to_tell": 4}, "on_each_pair's_order": {"agree": 100, "disagree": 0, "too_close_to_tell": 20}, "mean_difference": -0.0837, "mean_absolute_difference_as_percent_of_the_mean_size": 17.1, "mean_absolute_difference_in_changes_between_members_as_percent_of_their_mean_size": 16.9}, "rev-vdW-DF2 against HSE06": {"on_each_member's_sign": {"agree": 12, "disagree": 0, "too_close_to_tell": 4}, "on_each_pair's_order": {"agree": 96, "disagree": 0, "too_close_to_tell": 24}, "mean_difference": -0.0612, "mean_absolute_difference_as_percent_of_the_mean_size": 18.7, "mean_absolute_difference_in_changes_between_members_as_percent_of_their_mean_size": 21.7}}}, {"quantity": "the (0/-1) level, in eV above the middle of each method's own gap", "methods_and_checks": ["Plane-wave DFT, of single defects or pairs in free-standing monolayers, in cells of 72 to 252 sites at Γ, with no spin–orbit coupling. Each charge's lowest shape and spin was searched for, and charged cells are corrected to a lone defect. HSE06, r²SCAN+rVV10 and rev-vdW-DF2 are relaxed on their own lattices. The screened hybrid, whose exact exchange follows the sheet's screening, is a single point on HSE06's structure. X_Y is X on a site of Y, v a vacancy, ad an adatom and i an interstitial. The levels missed their lab check, by about 15% of the gap against 12 that were measured on substrates, and ordered those no better than chance. HSE06's type of doping was right in 24 of 26 cases. No formation energy was checked against a measurement."], "members": [{"member": "P_Mo in MoS₂", "note": "HSE06's gap is 2.22 eV.", "HSE06": 0.1, "screened hybrid": 0.15, "r²SCAN+rVV10": 0.12, "rev-vdW-DF2": 0.07}, {"member": "P_W in WS₂", "note": "HSE06's gap is 2.36 eV.", "HSE06": 0.01, "screened hybrid": 0.05, "r²SCAN+rVV10": 0.05, "rev-vdW-DF2": 0.0}, {"member": "P_W in WSe₂", "note": "HSE06's gap is 2.08 eV.", "HSE06": 0.0, "screened hybrid": 0.04, "r²SCAN+rVV10": 0.04, "rev-vdW-DF2": 0.03}, {"member": "P_Mo in MoSe₂", "note": "HSE06's gap is 1.98 eV.", "HSE06": 0.09, "screened hybrid": 0.12, "r²SCAN+rVV10": 0.11, "rev-vdW-DF2": 0.05}, {"member": "P_Mo in MoTe₂", "note": "HSE06's gap is 1.57 eV.", "HSE06": 0.12, "screened hybrid": 0.15, "r²SCAN+rVV10": 0.13, "rev-vdW-DF2": 0.06}, {"member": "P_B in h-BN", "note": "No such level was found in or near the gap."}, {"member": "P_In in InSe", "note": "HSE06's gap is 2.27 eV.", "HSE06": 1.35, "screened hybrid": 1.28, "r²SCAN+rVV10": 1.19}, {"member": "P_Hf in HfS₂", "note": "HSE06's gap is 2.18 eV. In HSE06 the charge 0 is never the lowest (negative U).", "HSE06": -0.16, "screened hybrid": -0.21, "r²SCAN+rVV10": -0.19, "rev-vdW-DF2": -0.29}, {"member": "P_Pt in PtSe₂", "note": "HSE06's gap is 1.98 eV.", "HSE06": 0.91, "screened hybrid": 0.97, "r²SCAN+rVV10": 0.91, "rev-vdW-DF2": 0.81}, {"member": "P_Sn in SnS₂", "note": "HSE06's gap is 2.52 eV.", "HSE06": 0.59, "screened hybrid": 0.62, "r²SCAN+rVV10": 0.62, "rev-vdW-DF2": 0.54}, {"member": "P_Sn in SnSe₂", "note": "HSE06's gap is 1.52 eV.", "HSE06": 0.39, "screened hybrid": 0.41, "r²SCAN+rVV10": 0.34, "rev-vdW-DF2": 0.26}, {"member": "P_Ga in GaSe", "note": "HSE06's gap is 2.85 eV.", "HSE06": 1.1, "screened hybrid": 1.02, "r²SCAN+rVV10": 0.92, "rev-vdW-DF2": 1.13}, {"member": "P_Ga in GaS", "note": "HSE06's gap is 3.24 eV.", "HSE06": 1.26, "screened hybrid": 1.19, "r²SCAN+rVV10": 1.09, "rev-vdW-DF2": 1.11}, {"member": "P_Sn in SnS", "note": "HSE06's gap is 2.23 eV. In HSE06 the charge 0 is never the lowest (negative U).", "HSE06": 0.05, "screened hybrid": 0.03, "r²SCAN+rVV10": 0.05, "rev-vdW-DF2": 0.15}, {"member": "P_Sn in SnSe", "note": "HSE06's gap is 1.60 eV. In HSE06 the charge 0 is never the lowest (negative U).", "HSE06": -0.18, "screened hybrid": -0.22, "r²SCAN+rVV10": -0.18, "rev-vdW-DF2": -0.05}, {"member": "P_Ge in GeS", "note": "HSE06's gap is 2.46 eV. At the charge 0, r²SCAN+rVV10 has another shape or spin than HSE06, and rev-vdW-DF2 starts from that. In HSE06 the charge 0 is never the lowest (negative U).", "HSE06": 0.2, "screened hybrid": 0.22, "r²SCAN+rVV10": 0.25, "rev-vdW-DF2": 0.2}], "agreement": {"margin": 0.1, "all methods": {"on_each_member's_sign": {"agree": 8, "disagree": 0, "too_close_to_tell": 7}, "on_each_pair's_order": {"agree": 78, "disagree": 0, "too_close_to_tell": 27}}, "screened hybrid against HSE06": {"on_each_member's_sign": {"agree": 10, "disagree": 0, "too_close_to_tell": 5}, "on_each_pair's_order": {"agree": 85, "disagree": 0, "too_close_to_tell": 20}, "mean_difference": -0.000667, "mean_absolute_difference_as_percent_of_the_mean_size": 10.0, "mean_absolute_difference_in_changes_between_members_as_percent_of_their_mean_size": 9.6}, "r²SCAN+rVV10 against HSE06": {"on_each_member's_sign": {"agree": 10, "disagree": 0, "too_close_to_tell": 5}, "on_each_pair's_order": {"agree": 84, "disagree": 0, "too_close_to_tell": 21}, "mean_difference": -0.0253, "mean_absolute_difference_as_percent_of_the_mean_size": 12.3, "mean_absolute_difference_in_changes_between_members_as_percent_of_their_mean_size": 14.3}, "rev-vdW-DF2 against HSE06": {"on_each_member's_sign": {"agree": 7, "disagree": 0, "too_close_to_tell": 7}, "on_each_pair's_order": {"agree": 67, "disagree": 0, "too_close_to_tell": 24}, "mean_difference": -0.0293, "mean_absolute_difference_as_percent_of_the_mean_size": 19.2, "mean_absolute_difference_in_changes_between_members_as_percent_of_their_mean_size": 19.1}}}]}